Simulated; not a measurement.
{"material": "Li(110) on MoC(10−11) (tungsten carbide structure)", "family": "metal films on conducting carbides and nitrides", "design": {"metal": "Li(110)", "substrate": "MoC(10-11)"}, "interface": "Li(110) on MoC(10−11) (tungsten carbide structure)", "metal_structure": "bcc", "model": "A clean film on a clean face, at 0 K. It is strained to a common cell with at least six of its atoms to a layer, and never to a smaller one or a multiple of that, even where the two lattices match, so it usually meets the face at many different sites. The work of adhesion is the work to part them, or twice the metal's surface energy if that is less. The contact angle follows from it by the Young–Dupré equation.", "method": "r²SCAN+rVV10 with PAW at 450 eV, in the DFT code. The learned potential PET-MAD searched for the face's reconstruction and the film's placing, and DFT relaxed the lowest that it found, with the ceramic's lower half held and the film's outer layers rigid. There is no dipole correction. Each material's crystal and surface energy, and an insulator's band edges, were calculated once beforehand, and aren't among this design's timed runs.", "check_against_measurements": {"summary": "The work of adhesion was compared with published wetting, mostly read at second hand (Samsonov 1980, Xiao 1996, Nicholas 1998, Frage 2002, and others). Nearly all is of liquid drops, whose works were divided by 0.78, the median ratio of the liquids' measured tensions to the calculated surface energies. Only six pairs on these crystals were scored, too few for a verdict. Changes between Ag, Cu, Co and Ni on TiN were 0.89 J/m² off, against 1.68 for predicting none. The one change of substrate was 2.7 J/m² off, against a single doubtful angle for Co on ZrN, so the least change is supported only for a change of metal. On TiN and TiC, Ag, Cu, Co and Sn came out 0.5 to 1.2 J/m² too high. Pairs that reacted in the laboratory or were disputed were left out, though some are allowed here, such as Co on TiC. The angle was not scored, and the height is unchecked. Those six are all on the rock salt structure. Two that were found later, Cu on Mo₂C and Ag on Ti₂SnC, were missed by 0.1 and 0.2 J/m². The second was calculated to wet fully, so its value is just twice silver's surface energy. The other structures are unchecked, as are films of Sb, Bi and compounds.", "properties": {"work of adhesion": {"bar": "missed, with an error in a change of 1.30 J/m² where at most 0.45 was allowed, on 4 independent changes where 8 were needed", "least_change_taken_as_resolved": "1.5 J/m²"}}}, "caution": "Some of these results are doubtful; see the notes after them.", "work_of_adhesion_J_per_m2": 1.1, "work_to_part_J_per_m2": 1.98, "work_to_part_before_sides_relax_J_per_m2": 2.45, "work_to_part_by_PET_MAD_J_per_m2": 1.82, "given_back_as_sides_relax_J_per_m2": {"film": 0.36, "ceramic": 0.11}, "contact_angle_degrees": 0, "metal_surface_energy_J_per_m2": 0.55, "ceramic_surface_energy_mean_of_both_faces_J_per_m2": 3.87, "first_layer_above_highest_ceramic_atom_angstrom": 1.87, "first_layer_to_nearest_ceramic_atom": {"Li–C": {"least_angstrom": 2.18, "mean_angstrom": 2.34, "film_atoms": 10, "film_atoms_near_the_least": 8, "near_means_within_angstrom": 0.35}, "Li–Mo": {"least_angstrom": 2.67, "mean_angstrom": 2.77, "film_atoms": 10, "film_atoms_near_the_least": 10, "near_means_within_angstrom": 0.35}}, "in_the_top_angstrom_of_a_cell_of_the_bare_face": "1 Mo and 1 C", "area_angstrom2": 87.8, "film_principal_strains": [0.0247, 0.0038], "angle_as_laid_between_film_shortest_in_plane_bond_and_face_shortest_repeat_degrees": 30.0, "k_mesh": [5, 2, 1], "crystals": ["MoC is indexed in P-6m2, with a = 2.906 Å, c = 2.815 Å, as DFT relaxed it. It started from the Materials Project's entry mp-2305, which PET-MAD relaxed first."], "structure_relaxed_by_PET_MAD": {"cell_angstrom": [[2.087, -5.424, 0.0], [13.052, 8.136, 0.0], [0.0, 0.0, 27.944]], "elements": ["C", "C", "C", "C", "C", "C", "C", "C", "Mo", "Mo", "Mo", "Mo", "Mo", "Mo", "Mo", "Mo", "C", "C", "C", "C", "C", "C", "C", "C", "Mo", "Mo", "Mo", "Mo", "Mo", "Mo", "Mo", "Mo", "C", "C", "C", "C", "C", "C", "C", "C", "Mo", "Mo", "Mo", "Mo", "Mo", "Mo", "Mo", "Mo", "C", "C", "C", "C", "C", "C", "C", "C", "Mo", "Mo", "Mo", "Mo", "Mo", "Mo", "Mo", "Mo", "C", "C", "C", "C", "C", "C", "C", "C", "Mo", "Mo", "Mo", "Mo", "Mo", "Mo", "Mo", "Mo", "Li", "Li", "Li", "Li", "Li", "Li", "Li", "Li", "Li", "Li", "Li", "Li", "Li", "Li", "Li", "Li", "Li", "Li", "Li", "Li", "Li", "Li", "Li", "Li", "Li", "Li", "Li", "Li", "Li", "Li", "Li", "Li", "Li", "Li", "Li", "Li", "Li", "Li", "Li", "Li"], "positions_angstrom": [[2.048, -2.326, 5.5], [11.054, 5.81, 5.5], [5.05, 0.386, 5.5], [1.004, 0.386, 5.5], [12.098, 3.098, 5.5], [8.052, 3.098, 5.5], [6.094, -2.326, 5.5], [9.096, 0.386, 5.5], [4.216, -1.492, 5.746], [13.222, 6.644, 5.746], [7.218, 1.22, 5.746], [3.172, 1.22, 5.746], [14.266, 3.932, 5.746], [10.22, 3.932, 5.746], [8.261, -1.492, 5.746], [11.263, 1.22, 5.746], [3.222, -0.317, 7.317], [14.316, 2.395, 7.317], [6.224, 2.395, 7.317], [4.266, -3.03, 7.317], [13.272, 5.107, 7.317], [9.226, 5.107, 7.317], [7.268, -0.317, 7.317], [10.27, 2.395, 7.317], [2.222, -2.259, 7.6], [11.228, 5.877, 7.6], [5.224, 0.453, 7.6], [1.178, 0.453, 7.6], [12.272, 3.165, 7.6], [8.226, 3.165, 7.6], [6.267, -2.259, 7.6], [9.269, 0.453, 7.6], [1.237, -1.081, 9.179], [12.33, 1.631, 9.179], [4.239, 1.631, 9.179], [2.28, -3.793, 9.179], [11.287, 4.343, 9.179], [7.241, 4.343, 9.179], [5.283, -1.081, 9.179], [8.285, 1.631, 9.179], [3.27, -0.303, 9.488], [14.374, 2.417, 9.492], [6.284, 2.419, 9.492], [4.313, -3.014, 9.488], [13.331, 5.129, 9.492], [9.27, 5.127, 9.49], [7.326, -0.294, 9.493], [10.314, 2.415, 9.49], [3.332, -1.841, 11.07], [12.36, 6.311, 11.073], [6.358, 0.885, 11.073], [2.285, 0.87, 11.054], [13.4, 3.604, 11.073], [9.329, 3.597, 11.068], [7.4, -1.823, 11.074], [10.372, 0.886, 11.067], [1.316, -1.059, 11.412], [12.402, 1.667, 11.356], [4.322, 1.655, 11.35], [2.358, -3.77, 11.413], [11.366, 4.382, 11.363], [7.313, 4.381, 11.418], [5.369, -1.055, 11.364], [8.358, 1.665, 11.418], [1.395, -2.591, 13.063], [10.386, 5.571, 12.907], [4.389, 0.114, 12.897], [0.364, 0.126, 13.027], [11.43, 2.854, 12.907], [7.406, 2.861, 13.025], [5.434, -2.597, 12.901], [8.433, 0.144, 13.058], [3.443, -1.819, 13.171], [12.36, 6.333, 13.184], [6.35, 0.91, 13.193], [2.415, 0.907, 13.154], [13.412, 3.578, 13.184], [9.436, 3.656, 13.167], [7.411, -1.855, 13.197], [10.477, 0.941, 13.181], [12.455, 0.282, 15.073], [13.441, -2.477, 15.069], [15.504, 4.193, 14.806], [15.188, -0.369, 15.648], [18.408, 5.433, 15.08], [16.54, 1.71, 14.764], [20.014, 7.677, 15.63], [19.481, 2.763, 15.049], [22.497, 7.14, 14.813], [23.494, 4.468, 14.824], [13.02, -0.094, 17.778], [10.44, 1.303, 17.16], [15.233, 1.889, 17.433], [12.853, 3.186, 17.583], [17.866, 3.35, 17.335], [15.621, 5.433, 17.399], [20.934, 4.906, 16.73], [18.268, 6.772, 17.742], [23.719, 6.305, 17.344], [21.079, 8.267, 17.892], [12.921, 1.677, 19.988], [12.66, -1.849, 19.988], [15.532, 3.304, 19.988], [15.27, -0.222, 19.988], [18.142, 4.931, 19.988], [17.881, 1.406, 19.988], [20.753, 6.558, 19.988], [20.491, 3.033, 19.988], [23.363, 8.186, 19.988], [23.102, 4.66, 19.988], [12.791, -0.086, 22.444], [10.442, 1.812, 22.444], [15.401, 1.541, 22.444], [13.052, 3.44, 22.444], [18.012, 3.168, 22.444], [15.663, 5.067, 22.444], [20.622, 4.796, 22.444], [18.273, 6.694, 22.444], [23.232, 6.423, 22.444], [20.884, 8.321, 22.444]]}, "structure_relaxed_by_DFT": {"cell_angstrom": [[2.087, -5.424, 0.0], [13.052, 8.136, 0.0], [0.0, 0.0, 27.944]], "elements": ["C", "C", "C", "C", "C", "C", "C", "C", "Mo", "Mo", "Mo", "Mo", "Mo", "Mo", "Mo", "Mo", "C", "C", "C", "C", "C", "C", "C", "C", "Mo", "Mo", "Mo", "Mo", "Mo", "Mo", "Mo", "Mo", "C", "C", "C", "C", "C", "C", "C", "C", "Mo", "Mo", "Mo", "Mo", "Mo", "Mo", "Mo", "Mo", "C", "C", "C", "C", "C", "C", "C", "C", "Mo", "Mo", "Mo", "Mo", "Mo", "Mo", "Mo", "Mo", "C", "C", "C", "C", "C", "C", "C", "C", "Mo", "Mo", "Mo", "Mo", "Mo", "Mo", "Mo", "Mo", "Li", "Li", "Li", "Li", "Li", "Li", "Li", "Li", "Li", "Li", "Li", "Li", "Li", "Li", "Li", "Li", "Li", "Li", "Li", "Li", "Li", "Li", "Li", "Li", "Li", "Li", "Li", "Li", "Li", "Li", "Li", "Li", "Li", "Li", "Li", "Li", "Li", "Li", "Li", "Li"], "positions_angstrom": [[2.048, -2.326, 5.5], [11.054, 5.81, 5.5], [5.05, 0.386, 5.5], [1.004, 0.386, 5.5], [12.098, 3.098, 5.5], [8.052, 3.098, 5.5], [6.094, -2.326, 5.5], [9.096, 0.386, 5.5], [4.216, -1.492, 5.746], [13.222, 6.644, 5.746], [7.218, 1.22, 5.746], [3.172, 1.22, 5.746], [14.266, 3.932, 5.746], [10.22, 3.932, 5.746], [8.261, -1.492, 5.746], [11.263, 1.22, 5.746], [3.222, -0.317, 7.317], [14.316, 2.395, 7.317], [6.224, 2.395, 7.317], [4.266, -3.03, 7.317], [13.272, 5.107, 7.317], [9.226, 5.107, 7.317], [7.268, -0.317, 7.317], [10.27, 2.395, 7.317], [2.222, -2.259, 7.6], [11.228, 5.877, 7.6], [5.224, 0.453, 7.6], [1.178, 0.453, 7.6], [12.272, 3.165, 7.6], [8.226, 3.165, 7.6], [6.267, -2.259, 7.6], [9.269, 0.453, 7.6], [1.237, -1.081, 9.179], [12.33, 1.631, 9.179], [4.239, 1.631, 9.179], [2.28, -3.793, 9.179], [11.287, 4.343, 9.179], [7.241, 4.343, 9.179], [5.283, -1.081, 9.179], [8.285, 1.631, 9.179], [3.271, -0.303, 9.486], [14.375, 2.417, 9.492], [6.284, 2.418, 9.491], [4.313, -3.012, 9.486], [13.334, 5.13, 9.491], [9.272, 5.126, 9.488], [7.329, -0.294, 9.49], [10.315, 2.415, 9.488], [3.316, -1.845, 11.085], [12.343, 6.302, 11.075], [6.34, 0.875, 11.073], [2.273, 0.868, 11.064], [13.383, 3.598, 11.073], [9.317, 3.591, 11.074], [7.38, -1.826, 11.075], [10.357, 0.878, 11.083], [1.301, -1.066, 11.408], [12.388, 1.658, 11.328], [4.308, 1.651, 11.32], [2.342, -3.773, 11.41], [11.353, 4.374, 11.334], [7.297, 4.371, 11.411], [5.35, -1.062, 11.337], [8.342, 1.657, 11.411], [1.349, -2.607, 13.098], [10.353, 5.566, 12.898], [4.366, 0.109, 12.889], [0.354, 0.12, 13.024], [11.405, 2.839, 12.897], [7.395, 2.855, 13.028], [5.409, -2.607, 12.892], [8.386, 0.122, 13.097], [3.452, -1.808, 13.162], [12.319, 6.342, 13.164], [6.313, 0.912, 13.167], [2.43, 0.916, 13.131], [13.391, 3.546, 13.162], [9.454, 3.66, 13.145], [7.381, -1.875, 13.173], [10.486, 0.943, 13.162], [12.418, 0.239, 15.082], [13.458, -2.486, 15.075], [15.51, 4.211, 14.748], [15.248, -0.333, 15.592], [18.418, 5.441, 15.098], [16.523, 1.746, 14.716], [20.116, 7.717, 15.559], [19.503, 2.796, 15.069], [22.516, 7.084, 14.736], [23.496, 4.491, 14.778], [13.063, -0.109, 17.716], [10.419, 1.425, 17.219], [15.317, 1.821, 17.469], [12.996, 3.203, 17.544], [17.916, 3.294, 17.373], [15.663, 5.35, 17.411], [20.913, 4.905, 16.908], [18.338, 6.766, 17.676], [23.64, 6.384, 17.322], [21.045, 8.29, 17.868], [12.928, 1.69, 19.95], [12.666, -1.836, 19.95], [15.538, 3.317, 19.95], [15.277, -0.209, 19.95], [18.149, 4.944, 19.95], [17.887, 1.418, 19.95], [20.759, 6.571, 19.95], [20.498, 3.046, 19.95], [23.37, 8.199, 19.95], [23.108, 4.673, 19.95], [12.797, -0.073, 22.406], [10.448, 1.825, 22.406], [15.408, 1.554, 22.406], [13.059, 3.452, 22.406], [18.018, 3.181, 22.406], [15.669, 5.08, 22.406], [20.628, 4.808, 22.406], [18.28, 6.707, 22.406], [23.239, 6.436, 22.406], [20.89, 8.334, 22.406]]}, "work_of_adhesion_is_capped": "The calculated work to part is larger than the metal's own work of cohesion, so the work of adhesion is the latter. The work to part is the interface's, and a margin of under about 0.1 J/m² doesn't settle which would break first.", "notes_on_the_results": {"warnings": ["The first layer's atoms have moved sideways against one another by 1.0 Å in rms, so that layer has turned or rearranged under the rest of the film, and the results are for that structure. In PET-MAD this placing takes 1.82 J/m² to part, against a median of 1.81 for all 16."]}, "run_times": ["search of a film's placings with PET-MAD (120 atoms): 182 s on 16 vCPUs (AMD EPYC).", "r²SCAN+rVV10 relaxation of a slab, 5 runs (40 to 120 atoms): 25 to 260 s each on 16 vCPUs (AMD EPYC, Intel Xeon)."]}